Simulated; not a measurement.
{"step": "CFC(O)CCO* → CFCO* + CCO*", "face": "Cu(111)", "about": "Part of a network of reactions for the thermal atomic layer deposition of Cu on itself. The slab was cut from the crystal at rev-vdW-DF2's lattice (a = 3.608 Å), and is 6.2 Å thick, with its lowest 50% of atoms held. In rev-vdW-DF2's tests of this slab with Cl, CO and an adatom, a finer k-mesh than the energies' moved an energy of adsorption by up to 0.02 eV (1.4%), a wider cell (where the site was the same) by 0.03 eV (2.2%), and more held layers by 0.04 eV (3.0%), where the percentages are of those energies' mean size.", "method": "Plane-wave PAW DFT in our DFT code. rev-vdW-DF2 made the structures and vibrations, from starts that learned potentials proposed, and r²SCAN+rVV10, optB88-vdW and RPBE are single points on those structures. optB88-vdW is close kin to rev-vdW-DF2, so their agreement shows little, and RPBE has no dispersion, so it binds large fragments too weakly. A star marks what is adsorbed. Each fragment is alone in its cell on a clean face, where a film that grows is crowded and rough. Energies are electronic, with no zero-point energy unless they say so. The slab is Cu64, with its lowest 32 atoms held, in a cell of 0.90 nm² by 22.5 Å, with a dipole correction. Its k-mesh is 2×2 shifted for structures and 4×4 shifted for energies, which are extrapolated from a Gaussian smearing of 0.2 eV. Each energy had a search for lower electronic states. rev-vdW-DF2's also tested for a magnet, and the other methods have spin only where it found one. Wavenumbers are with the slab held still, so by the reduced mass the stretch of a bond to one of its atoms is too low, by up to about half where that atom is much the lighter. Reactants and products are each at their lowest found, and apart, from runs that aren't among those timed here. Atoms count as bonded within 1.22 times the sum of their covalent radii plus 0.1 Å, and hollows of different stacking aren't told apart.", "search": "The learned potential PET-MAD began 18 scans and 40 guesses with the bonds half made, and refined the lowest, which it also tried at 24 other places. Another learned potential climbed from 32 copies of the lowest tops. DFT tried 3 of the lowest paths, and a lower one may exist. Moves between sites and conformers are taken to be faster than the step. One calculator jumped between all these structures, which is the likely cause of any warning on its trajectory's energy.", "known_errors": ["Against 15 barriers of small molecules on Ru, Rh, Ir and NiAl, derived from measurements (three are those of functionals that match molecular beams, one of them RPBE), the mean absolute error was 0.41 eV (46% of the mean size) in rev-vdW-DF2, 0.50 (55%) in r²SCAN+rVV10, 0.35 (39%) in optB88-vdW and 0.16 (18%) in RPBE. On average rev-vdW-DF2 put the 7 from the gas 0.56 eV (77%) too low, the 5 splittings on the surface 0.29 eV (31%) too low and the 3 recombinations 0.28 eV (22%) too high. In rev-vdW-DF2, 29 differences between them of over 0.2 eV (0.87 on average) were 58% off, and 86% had the right sign. So rev-vdW-DF2 missed our pass mark (0.2 eV and 25%, with differences under 50% off and 85% right in sign). RPBE met it. Trends between faces are barely tested. No measured case had a halogen, a precursor or a large ligand, or was on Mo or a silicide.", "A random 162 steps were searched again on PET-MAD alone, about three times as hard and from another seed. In rev-vdW-DF2 its top was over 0.1 eV lower (about 14% of a typical barrier) in 24, and that much higher in 11. Only 10 of the lower ones were converged saddles that lead to the products, and those were at most 0.5 eV lower.", "As a test of the program alone, VASP made r²SCAN+rVV10 single points on the same structures for 1099 steps of smaller fragments without spin. Its barriers differed from our DFT code's by a mean 0.004 eV (0.6% of their mean size), and by at most 0.03."], "outcome": "The top is a saddle that was converged on DFT's forces, with a negative curvature along its mode. DFT relaxations from its two sides gave the structures before and after it. Those could stop at 0.05 eV/Å, so either may be a shelf and no true minimum.", "top_above_the_reactants_eV": {"rev-vdW-DF2": 0.59, "r²SCAN+rVV10": 0.57, "optB88-vdW": 0.58, "RPBE": 0.61, "range": "0.04 eV, 7% of their mean size (0.02 eV without RPBE)"}, "reaction_energy_eV": {"rev-vdW-DF2": 0.15, "r²SCAN+rVV10": -0.03, "optB88-vdW": 0.21, "RPBE": 0.16, "range": "0.24 eV, 175% of their mean size (0.24 eV without RPBE)", "signs": "too near zero to tell"}, "rates": {"about": "By transition-state theory, at kT/h over the highest in free energy of the top and the two sides, with no tunnelling, diffusion or count of equivalent paths. Where two fragments meet, a constant is per site, and is to be multiplied by both coverages. The adsorbate's atoms vibrate harmonically on a rigid slab, with imaginary modes and those under 50 cm⁻¹ raised to that, which understates the entropy of what is loosely bound.", "°C": [200, 300, 400], "forward": {"rev-vdW-DF2_zero_point_change_to_the_top_eV": -0.05, "rev-vdW-DF2_prefactor_over_the_top_at_300_°C_per_s": "9.8e+12", "log10_rate_constant_per_s": {"rev-vdW-DF2": [7.2, 8.3, 9.0], "r²SCAN+rVV10": [7.4, 8.4, 9.2], "optB88-vdW": [7.3, 8.3, 9.1], "RPBE": [7.0, 8.1, 8.9], "range": [0.4, 0.3, 0.3], "range_without_RPBE": [0.2, 0.1, 0.2]}}, "backward": {"rev-vdW-DF2_zero_point_change_to_the_top_eV": 0.0, "rev-vdW-DF2_prefactor_over_the_top_at_300_°C_per_s": "1.8e+12", "log10_rate_constant_per_s": {"rev-vdW-DF2": [7.5, 8.4, 8.9], "r²SCAN+rVV10": [5.8, 7.0, 7.8], "optB88-vdW": [8.3, 9.0, 9.5], "RPBE": [7.4, 8.3, 8.9], "range": [2.5, 2.0, 1.7], "range_without_RPBE": [2.5, 2.0, 1.7]}}}, "in_rev-vdW-DF2": {"apart": {"CFC(O)CCO*": "C to 2 Cu (×2)", "CCO*": "C to 3 Cu", "CFCO*": "C to 3 Cu (×2)"}, "along_the_path": {"before": {"eV_against_the_top_on_the_structures_mesh": -0.63, "parting_C3–C4_Å": 1.51, "bonded": "C to 2 Cu (×2)"}, "top": {"eV_against_the_top_on_the_structures_mesh": 0.0, "parting_C3–C4_Å": 2.25, "bonded": "C to 3 Cu; C to 2 Cu"}, "after": {"eV_against_the_top_on_the_structures_mesh": -0.33, "parting_C3–C4_Å": 3.3, "bonded": "C to 3 Cu; C to 2 Cu"}}, "at_the_top": {"bonds_to_the_slab_Å": {"C3–Cu(s)": [1.95, 1.98, 2.09], "C6–Cu(s)": [1.96, 2.05]}, "own_bonds_Å": {"O1–C2": 1.17, "C2–C3": 1.32, "C4–O5": 1.18, "C4–C6": 1.41, "C6–F7": 1.42}, "bader_charge_e": -1.05, "bader_charges_e": {"O1": -1.05, "C2": 0.82, "C3": -0.35, "C4": 0.97, "O5": -1.04, "C6": 0.21, "F7": -0.6}, "work_function_eV": {"clean": 5.02, "with_it": 5.83}, "d_band_centre_of_the_bonded_atoms_when_clean_eV": -2.44, "largest_move_of_a_slab_atom_Å": 0.13, "wavenumbers_cm-1": "215i 31 47 88 118 131 203 218 257 287 324 343 498 528 559 598 854 1022 1241 1863 2070", "structure_Å": "O1 0.00 0.00 3.48; C2 0.26 0.51 2.46; C3 0.58 1.17 1.36; C4 1.72 2.77 2.46; O5 1.98 2.38 3.54; C6 1.71 3.90 1.61; F7 2.01 5.02 2.42; Cu(s) 0.54 -0.46 0.05; Cu(s) -0.79 1.81 0.08; Cu(s) 1.91 1.72 0.05; Cu(s) 3.07 3.96 0.08; Cu(s) 0.49 4.07 0.09"}}, "run_times": ["a search for a fragment's poses with the learned potential PET-MAD (71 atoms): 561 s on 16 vCPUs (AMD EPYC).", "a search for a step's saddles with the learned potential PET-MAD (71 atoms): 835 s on 16 vCPUs (Intel Xeon).", "rev-vdW-DF2 search for a saddle and its ends in our DFT code, with the learned potential PET-MAD choosing the steps (71 atoms): 1,990 s on 16 vCPUs (Intel Xeon).", "rev-vdW-DF2 relaxation of a slab in our DFT code (64 atoms): 33 s on 16 vCPUs (AMD EPYC).", "rev-vdW-DF2 single point on a slab in our DFT code, with a search for lower electronic states, 3 runs (64 to 71 atoms): 61 to 1,280 s each on 16 vCPUs (AMD EPYC, Intel Xeon).", "r²SCAN+rVV10 single point on a slab in our DFT code, with a search for lower electronic states, 2 runs (64 to 71 atoms): 156 to 222 s each on 16 vCPUs (AMD EPYC, Intel Xeon).", "optB88-vdW single point on a slab in our DFT code, with a search for lower electronic states, 2 runs (64 to 71 atoms): 51 to 66 s each on 16 vCPUs (AMD EPYC).", "RPBE single point on a slab in our DFT code, with a search for lower electronic states, 2 runs (64 to 71 atoms): 42 to 72 s each on 16 vCPUs (AMD EPYC, Intel Xeon).", "searches for saddles and their ends with a learned potential, and not DFT (71 atoms): 17 s on one shared H100.", "rev-vdW-DF2 force constants of an adsorbate by finite differences in our DFT code, 2 runs (71 atoms): 311 to 577 s each on 16 vCPUs (AMD EPYC, Intel Xeon)."]}